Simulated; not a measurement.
{"material": "Fm-3m HfO₂(110) on Pnma GeSe(100)", "family": "junctions of semiconductors and insulators", "design": {"substrate": "GeSe", "film": "HfO2 Fm-3m", "fit": 1}, "method": "One abrupt interface between two stoichiometric slabs in vacuum, at 0 K, with the film strained to the substrate. Indices are on the axes of each space group's standard setting. Each crystal was relaxed beforehand in r²SCAN+rVV10 in VASP. The learned potential PET-MAD ranked its faces and endings, and with D3 chose the arrangement, and but for magnetic metals and some other magnets set the film's thinning and inner displacements and each slab's far face, which DFT holds as they are. r²SCAN+rVV10 in our DFT code (PAW, 480 eV, dipole correction) relaxed up to 6 Å on each side of the interface, and the same atoms of each slab alone, for up to three pairs of endings. The values are those of the pair with the highest work of separation less the cost of its two cuts, which is the potential's less what the bare slabs gain in DFT. Band edges are those of the unstrained bulk crystals in HSE06, plus any spin–orbit shift from r²SCAN in VASP, lined up by the atoms' potentials in each slab's middle, and followed to the interface along any field there.", "check_against_measurements": {"summary": "The valence offsets were compared with published measurements on 103 pairs, whatever face was measured, and the conduction offsets on 40, many of them derived from measured gaps. They were 0.91 and 0.93 eV off (root mean square). Half of the valence offsets were within 0.38 eV, but 19 missed by over 1 eV, and the worst by 3.9 eV. Sorted afterwards, those with a face that is said to be made neutral by a partly filled plane, or with a warning of a field, did no better than predicting no change, and those with a gap of over 6 eV were about 1.2 eV off. The work and the dipole are unchecked. About a fifth of the library was added after this comparison: most of its magnets, ordered alloys and semimetals, every crystal of over 24 atoms, and those with Pr, Nd or a noble gas.", "properties": {"valence offset": {"bar": "missed, with a mean error in a change of 0.92 eV, against a bar of 0.35 and 1.76 for predicting no change", "least_change_taken_as_resolved": "0.95 eV"}, "conduction offset": {"bar": "missed, with a mean error in a change of 0.70 eV, against a bar of 0.35 and 1.42 for predicting no change", "least_change_taken_as_resolved": "0.95 eV"}}}, "known_limit": "Our DFT code often warns that a k-mesh, which is shifted off Γ, lacks the crystal's symmetry. For 107 bulk crystals with that warning, the HSE06 gaps were within 0.1 eV of VASP's. Its effect on the slabs is untested.", "warnings": ["Nothing tests how far the two crystals would react in time, or whether this interface could be grown. Other faces, endings or oxygen contents can give very different values."], "caution": "Some of these results are doubtful; see the notes after them.", "substrate": {"formula": "GeSe", "space_group": "Pnma", "lattice_lengths_A": [10.904, 3.785, 4.571], "face": "(100)", "cells_in_the_ending": 1, "outer_planes_before_relaxing": "GeSe, GeSe at 2.6 Å", "on_the_relaxed_bare_face": "each element's outermost atom lies at a depth of 0.0 Å for Ge and 0.2 Å for Se", "hse06_gap_eV": 1.33, "r2scan_rvv10_gap_without_spin_orbit_coupling_eV": 1.04, "spin_orbit_coupling_included": true, "bare_ionisation_energy_eV": 4.97, "bare_electron_affinity_eV": 3.63}, "film": {"formula": "HfO2", "space_group": "Fm-3m", "lattice_lengths_A": [5.038, 5.038, 5.038], "face": "(110)", "cells_in_the_ending": 1, "outer_planes_before_relaxing": "HfO₂, HfO₂ at 1.8 Å", "on_the_relaxed_bare_face": "each element's outermost atom lies at a depth of 0.0 Å for O and 0.2 Å for Hf", "note": "The lattice lengths are the unstrained crystal's, and the bare levels the strained film's.", "hse06_gap_eV": 5.43, "r2scan_rvv10_gap_without_spin_orbit_coupling_eV": 4.29, "spin_orbit_coupling_included": true, "bare_ionisation_energy_eV": 6.22, "bare_electron_affinity_eV": 0.79}, "fit": "4 cells of HfO₂(110) on 4 of GeSe(100), with [1-1-2] along [011], in 69.2 Å² and 212 atoms; the film is strained by +0.5% and −4.0% in the plane and +1.3% along its normal", "values": {"valence_offset_eV": -2.89, "conduction_offset_eV": 1.21, "work_of_separation_J_per_m2": 0.87, "shortest_distance_across_A": 1.83, "interface_dipole_eV": -1.63, "alignment": "straddling (type I), with the lower conduction edge in GeSe and the higher valence edge in GeSe"}, "standard_errors": {}, "definitions": {"valence_offset_eV": "The film's valence edge less the substrate's.", "conduction_offset_eV": "The film's conduction edge less the substrate's.", "work_of_separation_J_per_m2": "The energy to part the interface into two relaxed slabs, with the film still strained.", "shortest_distance_across_A": "The shortest distance between an atom of the substrate and one of the film.", "interface_dipole_eV": "How far joining raises the film's levels against the substrate's, from where a common vacuum level puts them."}, "search": ["the learned potential PET-MAD, with D3's dispersion, relaxed 32 placings, and has a work of separation of 0.97 J/m² for this one", "GeSe ends, before relaxing and in one cell of its face, in GeSe, GeSe at 2.6 Å", "HfO₂ ends, before relaxing and in one cell of its face, in HfO₂, HfO₂ at 1.8 Å"], "other_endings": [], "bonding": "shortest distance across 1.83 Å (O–Ge, the film's atom first); contacts within 1.17 times their covalent radii and 0.7 Å of both atoms' shortest: O–Ge 2.9 per nm² at 1.83–1.97 Å, Hf–Se 4.3 per nm² at 2.84–3.42 Å, Hf–Ge 2.9 per nm² at 2.91–3.29 Å", "structure": {"cell_A": [[3.785, 4.571, 0.0], [-7.571, 9.142, 0.0], [0.0, 0.0, 60.48]], "symbols": "Ge Se Se Ge Ge Se Se Ge Ge Se Se Ge Ge Se Se Ge Ge Se Se Ge Ge Se Se Ge Ge Se Se Ge Ge Se Se Ge Ge Se Se Ge Ge Se Se Ge Ge Se Se Ge Ge Se Se Ge Ge Se Se Ge Ge Se Se Ge Ge Se Se Ge Ge Se Se Ge Ge Se Se Ge Ge Se Se Ge Ge Se Se Ge Ge Se Se Ge Hf O O Hf O O Hf O O Hf O O Hf O O Hf O O Hf O O Hf O O Hf O O Hf O O Hf O O Hf O O Hf O O Hf O O Hf O O Hf O O Hf O O Hf O O Hf O O Hf O O Hf O O Hf O O Hf O O Hf O O Hf O O Hf O O Hf O O Hf O O Hf O O Hf O O Hf O O Hf O O Hf O O Hf O O Hf O O Hf O O Hf O O Hf O O Hf O O Hf O O Hf O O Hf O O Hf O O Hf O O", "substrate_atoms": 80, "positions_from_the_learned_potential_A": [[-0.95, 7.39, 7.57], [-2.84, 9.11, 7.78], [-0.95, 6.83, 10.04], [-2.84, 5.12, 10.26], [-0.95, 8.61, 13.08], [-2.84, 6.91, 13.35], [-0.95, 4.62, 15.58], [-2.84, 6.33, 15.85], [-0.95, 7.39, 18.54], [-2.84, 9.09, 18.8], [-0.95, 6.81, 21.03], [-2.84, 5.1, 21.3], [-0.95, 8.61, 23.99], [-2.84, 6.91, 24.26], [-0.95, 4.62, 26.48], [-2.84, 6.33, 26.75], [-0.84, 7.54, 29.55], [-2.81, 9.21, 29.69], [-0.83, 7.21, 31.96], [-2.49, 5.48, 32.2], [-4.74, 7.39, 7.57], [-6.63, 9.11, 7.78], [-4.73, 6.83, 10.04], [-2.84, 9.69, 10.26], [-4.73, 8.61, 13.08], [-2.84, 11.48, 13.35], [-0.95, 9.19, 15.58], [-2.84, 10.9, 15.85], [-4.73, 7.39, 18.54], [-6.62, 9.09, 18.8], [-4.73, 6.81, 21.03], [-2.84, 9.67, 21.3], [-4.73, 8.61, 23.99], [-2.84, 11.48, 24.26], [-0.95, 9.19, 26.48], [-2.84, 10.9, 26.75], [-4.73, 7.47, 29.5], [-6.67, 9.12, 29.68], [-4.74, 6.92, 32.0], [-2.68, 9.54, 32.17], [-4.74, 11.96, 7.57], [0.94, 4.54, 7.78], [-4.73, 11.4, 10.04], [-6.63, 9.69, 10.26], [2.84, 4.04, 13.08], [0.95, 2.34, 13.35], [-4.73, 9.19, 15.58], [0.95, 1.75, 15.85], [-4.73, 11.96, 18.54], [0.95, 4.52, 18.8], [-4.73, 11.38, 21.03], [-6.62, 9.67, 21.3], [2.84, 4.04, 23.99], [0.95, 2.34, 24.26], [-4.73, 9.19, 26.48], [0.95, 1.75, 26.75], [-4.84, 12.01, 29.53], [0.91, 4.44, 30.02], [-4.68, 11.21, 32.05], [-6.56, 9.39, 32.22], [-0.95, 2.82, 7.57], [-2.84, 4.54, 7.78], [-0.95, 2.26, 10.04], [0.94, 5.12, 10.26], [-0.95, 4.04, 13.08], [0.95, 6.91, 13.35], [2.84, 4.62, 15.58], [0.95, 6.33, 15.85], [-0.95, 2.82, 18.54], [-2.84, 4.52, 18.8], [-0.95, 2.23, 21.03], [0.95, 5.1, 21.3], [-0.95, 4.04, 23.99], [0.95, 6.91, 24.26], [2.84, 4.62, 26.48], [0.95, 6.33, 26.75], [-0.86, 2.83, 29.56], [-2.66, 4.66, 29.88], [-1.0, 1.82, 32.11], [-0.35, 4.0, 33.1], [-4.87, 11.67, 52.67], [-3.24, 10.25, 52.9], [-4.6, 6.23, 52.91], [-2.03, 10.52, 51.21], [-5.12, 7.96, 51.06], [-2.74, 8.51, 51.06], [-3.92, 8.25, 49.2], [-3.19, 10.26, 49.27], [-4.61, 6.23, 49.26], [-2.02, 10.53, 47.46], [-0.36, 9.12, 47.46], [-3.68, 11.94, 47.46], [-3.92, 8.24, 45.66], [-3.2, 10.26, 45.66], [-4.63, 6.23, 45.66], [-2.02, 10.53, 43.85], [-0.36, 9.12, 43.85], [-2.73, 8.51, 43.85], [-3.92, 8.24, 42.05], [-3.2, 10.26, 42.05], [-4.63, 6.23, 42.05], [-2.02, 10.53, 40.25], [-0.36, 9.12, 40.25], [-2.73, 8.51, 40.24], [-3.9, 8.24, 38.48], [-3.18, 10.25, 38.45], [-4.62, 6.25, 38.45], [-2.06, 10.53, 36.56], [-0.43, 9.11, 36.7], [-2.77, 8.5, 36.63], [-3.92, 8.23, 34.98], [-3.23, 10.28, 34.84], [-4.57, 6.23, 34.9], [1.75, 5.95, 52.67], [3.39, 4.54, 52.9], [-5.54, 9.66, 52.91], [-6.76, 9.38, 51.21], [1.51, 2.25, 51.06], [-3.69, 11.94, 51.06], [-4.86, 11.67, 49.2], [3.44, 4.55, 49.27], [-5.56, 9.66, 49.26], [-6.76, 9.39, 47.46], [-5.1, 7.97, 47.46], [-0.84, 1.66, 47.46], [-4.86, 11.67, 45.66], [3.42, 4.54, 45.66], [-5.57, 9.66, 45.66], [-6.76, 9.39, 43.85], [-5.1, 7.97, 43.85], [-3.68, 11.94, 43.85], [-4.86, 11.67, 42.05], [3.42, 4.54, 42.05], [-5.57, 9.66, 42.05], [-6.76, 9.39, 40.25], [-5.1, 7.97, 40.25], [-3.68, 11.94, 40.24], [-4.8, 11.67, 38.5], [3.45, 4.55, 38.44], [-5.58, 9.74, 38.36], [-6.76, 9.39, 36.52], [-5.14, 7.97, 36.65], [-3.73, 11.91, 36.65], [-4.8, 11.61, 34.85], [3.32, 4.5, 34.94], [-5.56, 9.58, 34.77], [-2.98, 4.81, 52.67], [-1.35, 3.4, 52.9], [1.08, 3.94, 52.91], [-0.14, 3.67, 51.21], [0.56, 5.68, 51.06], [-0.85, 1.65, 51.06], [1.76, 5.96, 49.2], [-1.29, 3.41, 49.27], [1.07, 3.95, 49.26], [-0.13, 3.67, 47.46], [1.53, 2.26, 47.46], [-1.79, 5.09, 47.46], [1.76, 5.96, 45.66], [-1.31, 3.4, 45.66], [1.05, 3.94, 45.66], [-0.13, 3.67, 43.85], [1.53, 2.26, 43.85], [-0.84, 1.66, 43.85], [1.76, 5.96, 42.05], [-1.31, 3.4, 42.05], [1.05, 3.94, 42.05], [-0.13, 3.67, 40.25], [1.53, 2.26, 40.25], [-0.84, 1.66, 40.24], [1.78, 5.93, 38.51], [-1.3, 3.41, 38.48], [1.07, 3.93, 38.42], [-0.22, 3.64, 36.75], [1.4, 2.37, 36.35], [-0.94, 1.67, 36.66], [1.83, 5.98, 34.84], [-1.06, 3.43, 34.78], [1.23, 4.13, 33.92], [-3.92, 8.24, 52.67], [-2.29, 6.82, 52.9], [0.14, 7.37, 52.91], [-1.08, 7.1, 51.21], [-0.39, 9.11, 51.06], [-1.8, 5.08, 51.06], [-2.97, 4.82, 49.2], [-2.24, 6.83, 49.27], [0.12, 7.37, 49.26], [-1.08, 7.1, 47.46], [0.58, 5.69, 47.46], [-2.73, 8.51, 47.46], [-2.97, 4.81, 45.66], [-2.26, 6.83, 45.66], [0.1, 7.37, 45.66], [-1.08, 7.1, 43.85], [0.58, 5.69, 43.85], [-1.79, 5.09, 43.85], [-2.97, 4.81, 42.05], [-2.26, 6.83, 42.05], [0.1, 7.37, 42.05], [-1.08, 7.1, 40.25], [0.58, 5.69, 40.25], [-1.79, 5.09, 40.24], [-3.01, 4.86, 38.49], [-2.24, 6.85, 38.44], [0.16, 7.29, 38.35], [-1.01, 7.09, 36.48], [0.55, 5.49, 36.37], [-1.84, 5.07, 36.67], [-3.03, 4.92, 35.02], [-2.2, 6.85, 34.8], [0.31, 7.48, 34.89]], "relaxed_positions_A": [[-0.95, 7.39, 7.57], [-2.84, 9.11, 7.78], [-0.95, 6.83, 10.04], [-2.84, 5.12, 10.26], [-0.95, 8.61, 13.08], [-2.84, 6.91, 13.35], [-0.95, 4.62, 15.58], [-2.84, 6.33, 15.85], [-0.95, 7.39, 18.54], [-2.84, 9.09, 18.8], [-0.95, 6.81, 21.03], [-2.84, 5.1, 21.3], [-0.95, 8.61, 23.99], [-2.84, 6.91, 24.26], [-0.95, 4.62, 26.48], [-2.84, 6.33, 26.75], [-0.88, 7.52, 29.47], [-2.87, 9.2, 29.64], [-0.88, 7.18, 31.88], [-2.6, 5.49, 32.14], [-4.74, 7.39, 7.57], [-6.63, 9.11, 7.78], [-4.73, 6.83, 10.04], [-2.84, 9.69, 10.26], [-4.73, 8.61, 13.08], [-2.84, 11.48, 13.35], [-0.95, 9.19, 15.58], [-2.84, 10.9, 15.85], [-4.73, 7.39, 18.54], [-6.62, 9.09, 18.8], [-4.73, 6.81, 21.03], [-2.84, 9.67, 21.3], [-4.73, 8.61, 23.99], [-2.84, 11.48, 24.26], [-0.95, 9.19, 26.48], [-2.84, 10.9, 26.75], [-4.77, 7.46, 29.4], [-6.72, 9.09, 29.64], [-4.77, 6.86, 31.93], [-2.71, 9.48, 32.11], [-4.74, 11.96, 7.57], [0.94, 4.54, 7.78], [-4.73, 11.4, 10.04], [-6.63, 9.69, 10.26], [2.84, 4.04, 13.08], [0.95, 2.34, 13.35], [-4.73, 9.19, 15.58], [0.95, 1.75, 15.85], [-4.73, 11.96, 18.54], [0.95, 4.52, 18.8], [-4.73, 11.38, 21.03], [-6.62, 9.67, 21.3], [2.84, 4.04, 23.99], [0.95, 2.34, 24.26], [-4.73, 9.19, 26.48], [0.95, 1.75, 26.75], [-4.9, 11.99, 29.47], [0.86, 4.43, 29.98], [-4.73, 11.15, 32.01], [-6.61, 9.35, 32.15], [-0.95, 2.82, 7.57], [-2.84, 4.54, 7.78], [-0.95, 2.26, 10.04], [0.94, 5.12, 10.26], [-0.95, 4.04, 13.08], [0.95, 6.91, 13.35], [2.84, 4.62, 15.58], [0.95, 6.33, 15.85], [-0.95, 2.82, 18.54], [-2.84, 4.52, 18.8], [-0.95, 2.23, 21.03], [0.95, 5.1, 21.3], [-0.95, 4.04, 23.99], [0.95, 6.91, 24.26], [2.84, 4.62, 26.48], [0.95, 6.33, 26.75], [-0.91, 2.84, 29.5], [-2.71, 4.63, 29.83], [-1.01, 1.81, 32.11], [-0.29, 4.02, 33.05], [-4.86, 11.67, 52.63], [-3.23, 10.25, 52.87], [-4.59, 6.23, 52.88], [-2.02, 10.52, 51.18], [-5.11, 7.96, 51.03], [-2.74, 8.51, 51.03], [-3.91, 8.24, 49.17], [-3.18, 10.26, 49.23], [-4.61, 6.23, 49.23], [-2.02, 10.53, 47.43], [-0.36, 9.11, 47.43], [-3.67, 11.94, 47.42], [-3.91, 8.24, 45.62], [-3.2, 10.26, 45.62], [-4.62, 6.23, 45.62], [-2.02, 10.53, 43.82], [-0.36, 9.11, 43.82], [-2.73, 8.51, 43.82], [-3.91, 8.24, 42.02], [-3.2, 10.26, 42.01], [-4.62, 6.23, 42.01], [-2.02, 10.53, 40.21], [-0.36, 9.11, 40.21], [-2.73, 8.51, 40.21], [-3.89, 8.24, 38.42], [-3.17, 10.25, 38.42], [-4.6, 6.24, 38.43], [-2.04, 10.54, 36.49], [-0.41, 9.11, 36.66], [-2.74, 8.5, 36.59], [-3.89, 8.24, 34.93], [-3.2, 10.29, 34.8], [-4.54, 6.23, 34.87], [1.76, 5.95, 52.63], [3.39, 4.54, 52.87], [-5.54, 9.66, 52.88], [-6.76, 9.38, 51.18], [1.51, 2.25, 51.03], [-3.68, 11.94, 51.03], [-4.86, 11.67, 49.17], [3.44, 4.55, 49.23], [-5.55, 9.66, 49.23], [-6.75, 9.38, 47.43], [-5.09, 7.97, 47.43], [-0.84, 1.66, 47.42], [-4.86, 11.67, 45.62], [3.43, 4.54, 45.62], [-5.57, 9.66, 45.62], [-6.75, 9.38, 43.82], [-5.09, 7.97, 43.82], [-3.67, 11.94, 43.82], [-4.86, 11.67, 42.02], [3.43, 4.54, 42.01], [-5.57, 9.66, 42.01], [-6.75, 9.38, 40.21], [-5.09, 7.97, 40.21], [-3.67, 11.94, 40.21], [-4.8, 11.67, 38.42], [3.45, 4.55, 38.41], [-5.56, 9.72, 38.35], [-6.72, 9.39, 36.48], [-5.11, 7.97, 36.62], [-3.69, 11.92, 36.62], [-4.79, 11.64, 34.81], [3.37, 4.52, 34.92], [-5.52, 9.6, 34.78], [-2.97, 4.81, 52.63], [-1.34, 3.39, 52.87], [1.09, 3.94, 52.88], [-0.13, 3.67, 51.18], [0.57, 5.68, 51.03], [-0.84, 1.65, 51.03], [1.77, 5.96, 49.17], [-1.29, 3.4, 49.23], [1.07, 3.94, 49.23], [-0.12, 3.67, 47.43], [1.53, 2.26, 47.43], [-1.78, 5.08, 47.42], [1.77, 5.96, 45.62], [-1.3, 3.4, 45.62], [1.06, 3.94, 45.62], [-0.12, 3.67, 43.82], [1.53, 2.26, 43.82], [-0.84, 1.66, 43.82], [1.77, 5.96, 42.02], [-1.3, 3.4, 42.01], [1.06, 3.94, 42.01], [-0.12, 3.67, 40.21], [1.53, 2.26, 40.21], [-0.84, 1.66, 40.21], [1.78, 5.93, 38.43], [-1.29, 3.41, 38.44], [1.07, 3.93, 38.41], [-0.2, 3.65, 36.7], [1.46, 2.38, 36.39], [-0.9, 1.68, 36.63], [1.87, 5.97, 34.81], [-1.08, 3.45, 34.76], [1.26, 4.05, 34.03], [-3.92, 8.24, 52.63], [-2.29, 6.82, 52.87], [0.14, 7.37, 52.88], [-1.08, 7.09, 51.18], [-0.38, 9.11, 51.03], [-1.79, 5.08, 51.03], [-2.96, 4.82, 49.17], [-2.23, 6.83, 49.23], [0.13, 7.37, 49.23], [-1.07, 7.1, 47.43], [0.59, 5.69, 47.43], [-2.73, 8.51, 47.42], [-2.96, 4.81, 45.62], [-2.25, 6.83, 45.62], [0.11, 7.37, 45.62], [-1.07, 7.1, 43.82], [0.59, 5.69, 43.82], [-1.78, 5.08, 43.82], [-2.96, 4.81, 42.02], [-2.25, 6.83, 42.01], [0.11, 7.37, 42.01], [-1.07, 7.1, 40.21], [0.59, 5.69, 40.21], [-1.78, 5.08, 40.21], [-3.0, 4.86, 38.44], [-2.23, 6.85, 38.41], [0.17, 7.31, 38.34], [-1.0, 7.09, 36.43], [0.6, 5.52, 36.41], [-1.81, 5.09, 36.65], [-2.99, 4.9, 34.97], [-2.18, 6.85, 34.76], [0.32, 7.45, 34.87]], "largest_force_eV_per_A": 0.075}, "notes_on_the_results": {"warnings": ["In the slab of HfO₂, the elements' potentials have shifted from the bulk's by amounts that differ by 0.28 eV, and their mean places its edges.", "The joined cell has rearranged, moving an atom of Ge in GeSe by 1.8 Å, and another search could end elsewhere.", "The calculated cell of GeSe differs in shape from its measured one by over 5%, so the fit and the strains may not be the real crystal's."]}, "run_times": ["structure search with the learned potential PET-MAD and D3 (212 atoms): 728 s on 16 vCPUs (AMD EPYC).", "r²SCAN+rVV10 potentials and edges of a bulk crystal in our DFT code, 2 runs (3 to 8 atoms): 7 s each on 16 vCPUs (AMD EPYC, Intel Xeon).", "HSE06 band edges of a bulk crystal in our DFT code, 2 runs (3 to 8 atoms): 8 to 10 s each on 16 vCPUs (AMD EPYC, Intel Xeon).", "r²SCAN+rVV10 relaxation of a slab in our DFT code, 3 runs (80 to 212 atoms): 107 to 2,541 s each on 16 vCPUs (AMD EPYC).", "r²SCAN+rVV10 single point of a slab in our DFT code, 3 runs (80 to 212 atoms): 64 to 459 s each on 16 vCPUs (AMD EPYC)."]}